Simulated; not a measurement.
{"formula": "Mg2MnAl3S8", "space_group": "R-3m", "property": "lattice thermal conductivity", "of": {"temperature_K": 600}, "method": {"name": "the phonons' Boltzmann equation with three-phonon, four-phonon and isotope scattering but none by electrons or spins, and wave-like tunnelling between branches, on forces from r²SCAN", "program": "The DFT code, phono3py 4.13 and FourPhonon 1.3, with our own scripts for the force constants", "known_error": "In our test on six metals, against the lattice's part in published calculations that have the electrons' scattering, three came within 15% and three were about 2 to 4 times too high, and four carbides and nitrides that we checked for their high values were 4 to 9 times too high."}, "notes": ["The crystal is taken as perfectly ordered, and any mixing of its elements on one kind of site, as in a solid solution, would usually lower the conductivity, and greatly if their masses differ widely.", "The conductivity is a mean over directions, for the perfect lattice as it is at 0 K, whether or not that survives to this temperature.", "The force constants were fitted to the forces in 86 randomly displaced supercells, without the long-range forces of Born charges, which need a gap.", "The forces are those of the ferromagnetic state that was calculated, at 0 K. Heat that the spins carry is left out, and so is their scattering of phonons. That scattering would lower the lattice's part, above all where the spins are disordered.", "In r²SCAN the crystal has no gap, or one of under 0.1 eV. Heat that electrons carry, which is most of a good metal's, is left out, and so is their scattering of phonons. In our test, InAs, InSb and black phosphorus, whose calculated gaps are under 0.1 eV, came within 13% of their measured conductivities. Cu, TiC and θ-TaN came within 15% of the lattice's part in published calculations that have that scattering, but W was 4 times as high. Al was about 2 to 3.5 times as high as published even without it. TiN, HfN, TaC and NbC, which were checked for their high values, were 4 to 9 times as high as published lattice parts.", "The strongest bonds set the cubic forces' share, which says little of a loosely held atom.", "The carriers' medians are weighted by the heat that each mode carries, and that of the free path needn't be the product of the other two. These medians follow whichever modes still carry the heat, so more scattering can raise them.", "Branches are counted from the lowest at each wavevector.", "The phonons' mesh has 729 wavevectors, and a listed mode's share of the heat is that of all its equivalent wavevectors together. The modes nearest Γ also stand for the longer waves that the mesh misses, so their shares, and those of the lowest frequencies, depend on the mesh.", "Tunnelling between branches is in the conductivity, and is left out of the shares of the heat and of the medians.", "An element's sites are numbered in the order in which the structure lists them.", "The heat capacity and the diffusivity too are the vibrations' alone.", "The supercells' electrons are smeared by 0.2 eV, which weakens any anomaly that comes from the Fermi surface.", "Wavevectors q are in the reciprocal axes of the conventional cell.", "The remaining notes are on the crystal's structure and ground state.", "Without a U, r²SCAN can turn an insulating sulfide or selenide with moments into a metal, as r²SCAN did GaV₄S₈ in our tests, though most such metals had no gap in HSE06 either.", "r²SCAN can give a metal moments that are too large, or that the real one lacks, and can choose the wrong order."], "caution": "Some of these results are doubtful; see the notes after them.", "structure": {"cell": {"a": 7.204, "c": 17.741}, "sites": [["Mg", "6c", 0, 0, 0.3749], ["Mn", "3a", 0, 0, 0], ["Al", "9d", 0.5, 0, 0.5], ["S", "6c", 0, 0, 0.2385], ["S", "18h", 0.1519, 0.8481, 0.0892]], "relaxed_in": "r²SCAN", "starting_structure": "a calculated one from the Materials Project"}, "values": {"conductivity_W_per_m_K": 3.2, "conductivity_by_axis_W_per_m_K": {"a": 3.3, "b": 3.3, "c": 3.0}, "isotopically_pure_conductivity_W_per_m_K": 3.2, "conductivity_in_100_nm_grains_W_per_m_K": 2.5, "conductivity_by_axis_within_one_100_nm_grain_W_per_m_K": {"a": 2.6, "b": 2.6, "c": 2.4}, "frequency_below_which_heat_is_carried_in_100_nm_grains_cm-1": {"50%": 75, "90%": 224}, "percent_of_heat_by_the_lowest_three_branches_in_100_nm_grains": 68, "lattice_thermal_diffusivity_mm2_per_s": 1.5, "isochoric_heat_capacity_MJ_per_m3_K": 2.11, "heat_carriers": {"median_free_path_nm": 20, "median_speed_km_per_s": 3.8, "median_lifetime_ps": 4.5, "percent_of_heat_capacity_that_carries_half_the_heat": 0.68}, "frequency_below_which_heat_is_carried_cm-1": {"50%": 65, "90%": 206}, "percent_of_heat_by_frequency_cm-1": {"0 to 50": 38, "50 to 100": 37, "100 to 150": 7, "150 to 200": 8, "200 to 250": 5, "250 to 300": 3, "over 300": 2}, "percent_of_heat_by_branch": {"1": 19, "2": 34, "3": 23, "4": 1, "5": 2, "6": 2, "7 to 42": 19}, "modes_that_carry_the_most_heat": [{"branch": 3, "at": "q = (1/9, 0, 0)", "equivalent_wavevectors": 6, "frequency_cm-1": 43, "speed_km_per_s": 7.3, "lifetime_ps": 18, "percent_of_heat": 8.1}, {"branch": 2, "at": "q = (1/9, 0, 0)", "equivalent_wavevectors": 6, "frequency_cm-1": 23, "speed_km_per_s": 4.2, "lifetime_ps": 31, "percent_of_heat": 4.6}, {"branch": 2, "at": "q = (1/9, 0, 1/3)", "equivalent_wavevectors": 6, "frequency_cm-1": 37, "speed_km_per_s": 4.5, "lifetime_ps": 20, "percent_of_heat": 3.3}, {"branch": 3, "at": "q = (0, 0, 1/3)", "equivalent_wavevectors": 2, "frequency_cm-1": 47, "speed_km_per_s": 7.2, "lifetime_ps": 16, "percent_of_heat": 3.0}, {"branch": 1, "at": "q = (0, 1/9, 1/3)", "equivalent_wavevectors": 6, "frequency_cm-1": 35, "speed_km_per_s": 4.8, "lifetime_ps": 15, "percent_of_heat": 2.7}, {"branch": 3, "at": "q = (1/9, 0, 1/3)", "equivalent_wavevectors": 6, "frequency_cm-1": 60, "speed_km_per_s": 6.7, "lifetime_ps": 6.6, "percent_of_heat": 2.4}, {"branch": 2, "at": "q = (0, 1/9, 1/3)", "equivalent_wavevectors": 6, "frequency_cm-1": 36, "speed_km_per_s": 4.1, "lifetime_ps": 17, "percent_of_heat": 2.3}, {"branch": 2, "at": "q = (1/9, 1/9, 0)", "equivalent_wavevectors": 6, "frequency_cm-1": 45, "speed_km_per_s": 4.3, "lifetime_ps": 17, "percent_of_heat": 2.1}], "heat_capacity_weighted_anharmonic_linewidth_percent_of_frequency": 4.6, "cubic_forces_at_classical_thermal_displacements_percent_of_harmonic": 25, "four_phonon_percent_of_heat_carrying_phonons_scattering": 9, "tunnelling_percent_of_conductivity": 20}, "ground_state": {"method": "r²SCAN", "program": "dft", "energy_above_hull_meV_per_atom": 31, "magnetic_order": "ferromagnetic"}, "notes_on_the_results": {"notes": ["The conductivity would be 8% higher without four-phonon scattering, and unchanged in the relaxation-time approximation.", "Our own correction for the longest sound waves, which phono3py's mesh samples poorly, gives 10% of the conductivity.", "The grains' walls are taken to scatter every phonon. The conductivity in grains includes 0.62 W/(m K) of tunnelling, which was calculated again with the walls' scattering added to the modes' widths. The values by axis within one grain include tunnelling.", "Tunnelling isn't calculated again for the mean values without four-phonon scattering and with one isotope of each element, but is held at 0.63 W/(m K).", "By the fitted force constants, the lowest optical mode at Γ is 125 cm⁻¹, with 39% of its kinetic energy on S (24% on S2 and 15% on S1), 37% on Mn and 24% on Al; and the lowest mode of the waves that double the cell, at q = (0, 0, 3/2), is 59 cm⁻¹, moving the atoms mostly perpendicular to c, with 62% of its kinetic energy on S (44% on S2 and 18% on S1) and 30% on Al. A mode can be low because its atoms are heavy, so these shares needn't show which atom is held most loosely.", "At 600 K its phonons are strongly damped. Heat then also shifts their frequencies, which is left out, and can change the value by a third or more.", "A separate calculation of its harmonic spectrum, by frozen waves, found no imaginary mode at its own wavevectors.", "The remaining notes are on the crystal's structure and ground state.", "The Mn ions lie on a symmetry axis and, by a rough count from the net moment, may have their d level partly filled, and no run started from a Jahn–Teller distortion that alternates from ion to ion. So r²SCAN could have missed a gap that needs such a distortion, or an order of the orbitals or charges.", "The ground state's Fermi level lies about 0.4 eV below a gap of about 0.9 eV, with 1 hole between them for every 14 atoms."]}, "run_times": {"this_property": ["Drawing of randomly displaced supercells: 1 s on 4 vCPUs (AMD EPYC).", "r²SCAN single point, 90 runs (spin-polarised): from 19 s (56 atoms, 16 k-points) to 88 s (70 atoms, 40 k-points) on 16 vCPUs, summing to 58 min.", "phono3py and FourPhonon, phonon Boltzmann transport with three-phonon scattering and randomly sampled four-phonon processes, after a fit of force constants to given forces (14 atoms, 729 three-phonon q-points): 6.8 min on 16 vCPUs (AMD EPYC).", "Together these used 17 vCPU-hours."]}}